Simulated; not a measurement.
{"formula": "KPuO2(CO3)", "space_group": "P6_3/mmc", "property": "dielectric response", "method": {"name": "r²SCAN finite displacements for the vibrations and the Born charges, by forces and Berry phases, and HSE06 perturbation theory for the electronic permittivity, at 0 K, in its magnetic order and averaged over that order's domains", "program": "dft", "known_error": "In our tests of this method on magnetic insulators in which HSE06 gave a value, most of them with a U, the electronic permittivity was typically 5% from the measured one (12 crystals, whose mean errors reached 10%), and the static one typically 7% (15, many measured at room temperature, whose mean errors reached 21%)."}, "notes": ["Perturbation theory here doesn't take r²SCAN with spin, so the electronic permittivity is HSE06's, on the same structure.", "The indices and the reflectance, at normal incidence, hold well below the gap and above the vibrations, and the polarisability is by Clausius and Mossotti's relation. A single permittivity is a mean over directions, and the single index and the reflectance follow from the mean electronic permittivity. The principal indices are listed lowest first, and the birefringence is their spread.", "Tensors have x along a and y in the plane of a and b, and a Born tensor is that of the atom at its site's listed position, with a row for each direction of the field. An element's sites are numbered in the structure's order.", "The listed frequencies are harmonic, at Γ and transverse, with each degenerate set given once. Stability away from Γ wasn't calculated.", "The values leave out spin–orbit coupling.", "The remaining notes are on the crystal's structure and ground state.", "A partly filled 5f shell has several states in r²SCAN, and a calculation can end in one that is up to 0.1 eV per atom above the lowest, with another gap and another ranking of the magnetic orders.", "r²SCAN puts the filled 5f levels of plutonium too high and the empty ones too low, so the real gap may be much wider than r²SCAN's, as it was by 1.5 to 2 eV in our tests of three dioxides.", "With spin–orbit coupling a gap in r²SCAN is usually too narrow, so it needn't be nearer the real one than the gap without.", "r²SCAN can choose the wrong magnetic order, or give one to a crystal that really has none."], "caution": "The crystal's structure or ground state is in some doubt; see the notes after the results.", "values": {"static_permittivity": 6.17, "electronic_permittivity": 2.8, "ionic_permittivity": 3.37, "refractive_index": 1.67, "principal_refractive_indices": [1.661, 1.661, 1.697], "birefringence": 0.035, "reflectance_below_the_gap": 0.063, "electronic_polarisability_Å3_per_formula_unit": 9.99, "static_permittivity_tensor": [[6.61, 0, 0], [0, 6.61, 0], [0, 0, 5.27]], "electronic_permittivity_tensor": [[2.76, 0, 0], [0, 2.76, 0], [0, 0, 2.88]], "born_charges_e": [{"site": "K", "mean": 1.27, "tensor": [[1.24, 0, 0], [0, 1.24, 0], [0, 0, 1.32]]}, {"site": "Pu", "mean": 3.74, "tensor": [[3.11, 0, 0], [0, 3.11, 0], [0, 0, 5.0]]}, {"site": "C", "mean": 2.09, "tensor": [[2.86, 0, 0], [0, 2.86, 0], [0, 0, 0.54]]}, {"site": "O1", "mean": -1.29, "tensor": [[-0.59, 0, 0], [0, -0.59, 0], [0, 0, -2.67]]}, {"site": "O2", "mean": -1.51, "tensor": [[-1.91, 0, 0], [0, -2.1, 0], [0, 0, -0.51]]}], "infrared_active_frequencies_cm-1": [103, 124, 160, 228, 286, 714, 808, 833, 1480], "permittivity_that_each_adds": [1.12, 0.54, 0.02, 0.79, 0.44, 0.06, 0.24, 0.0, 0.16], "other_optical_frequencies_cm-1": [48, 51, 96, 145, 164, 175, 189, 198, 214, 228, 274, 274, 301, 714, 774, 786, 822, 892, 1087, 1087, 1481], "highest_polar_longitudinal_frequency_cm-1": 1543}, "structure": {"cell": {"a": 5.093, "c": 9.94}, "sites": [["K", "2a", 0, 0, 0], ["Pu", "2c", "1/3", "2/3", 0.25], ["C", "2d", "1/3", "2/3", 0.75], ["O", "4f", "1/3", "2/3", 0.0692], ["O", "6h", 0.8122, 0.6244, 0.25]], "relaxed_in": "r²SCAN", "starting_structure": "a measured one from the Crystallography Open Database"}, "ground_state": {"method": "r²SCAN", "program": "dft", "energy_above_hull_meV_per_atom": 0, "magnetic_order": "antiferromagnetic"}, "notes_on_the_results": {"notes": ["Of the 3.37 that the ions add to the mean permittivity, 1.12 comes from the vibration at 103 cm⁻¹ (kinetic energy 89% K), 0.79 from that at 228 cm⁻¹ (75% O and 15% C) and 0.54 from that at 124 cm⁻¹ (88% K). The polar vibrations' mean frequency, weighted by what each adds and taken over inverse squares, is 143 cm⁻¹.", "The lowest optical vibration's kinetic energy is 75% Pu and 21% O, and the highest one's 74% C and 26% O.", "The structure's symmetry forbids piezoelectricity.", "For comparison, the crystal was relaxed again and calculated wholly in PBEsol, with a U of 4 eV on Pu. Its volume there is 0.8% larger. Its gap on the k-mesh is then 3.80 eV. That gives a mean electronic permittivity of 2.98 and a static one of 7.10, with the lowest vibration at 42 cm⁻¹. That relaxation, and any run in PBEsol with phonons or Berry phases, count in this record's times, but not in its values.", "The remaining notes are on the crystal's structure and ground state.", "The ground state's moments on plutonium are the spins alone, without the orbital moments that spin–orbit coupling brings. The real moments on plutonium, and their order, may be quite different, or they may vanish."]}, "run_times": {"this_property": ["r²SCAN finite-difference Γ-point phonons with their ground state (32 atoms, 32 k-points, spin-polarised): 35 min on 16 vCPUs (AMD EPYC).", "r²SCAN single point with Berry-phase polarisation, 20 runs (32 atoms, 72 k-points, spin-polarised): 95 s to 4.7 min each on 16 vCPUs, summing to 68 min.", "HSE06 single point (32 atoms, 12 k-points, spin-polarised): 4.6 min on 16 vCPUs (AMD EPYC).", "HSE06 DFPT permittivity and Born charges with their ground state (32 atoms, 12 k-points, spin-polarised): 30 min on 32 vCPUs (Intel Xeon).", "PBEsol+U single point, 2 runs (32 atoms, 24 k-points, spin-polarised): 23 to 26 s each on 4 vCPUs (AMD EPYC).", "PBEsol+U single point (32 atoms, 90 k-points, spin-polarised): 20 s on 16 vCPUs (AMD EPYC).", "PBEsol+U search for the lowest filling of the orbitals (32 atoms, 8 k-points, spin-polarised, light settings): 21 s on 4 vCPUs (AMD EPYC).", "PBEsol+U relaxation (32 atoms, 24 k-points, spin-polarised, 7 steps): 57 s on 16 vCPUs (AMD EPYC).", "PBEsol+U single point with band energies, 2 runs (32 atoms, 90 k-points, spin-polarised): 32 s (bands at 37 k-points) and 37 s (bands at 59 k-points) on 16 vCPUs (AMD EPYC).", "PBEsol+U DFPT Γ-point phonons, permittivity and Born charges with their ground state (32 atoms, 24 k-points, spin-polarised): 31 min on 16 vCPUs (AMD EPYC).", "Together these used 54 vCPU-hours."]}}